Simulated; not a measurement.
{"formula": "CsCl5", "space_group": "C2/m", "property": "Bader charges", "method": {"name": "r²SCAN+rVV10, with Bader's analysis of the density", "program": "our DFT code", "known_error": "In our tests on over 100 crystals, our DFT code's and VASP's mean charges of an element differed by 0.01 e in the median, and by about 0.3 e at most, in perchlorates, where our DFT code's match a calculation with all the electrons."}, "notes": ["Sites are numbered by element in the order of the structure's list, and are given only where an element's atoms differ by 0.05 e or more.", "A Bader charge is not an oxidation state: in a salt it's usually smaller, and in an alloy it also counts how the atoms share the space.", "Our own script averages the atoms' charges, and gives any maximum of the density on a bond between two like atoms of a non-metal or metalloid to those atoms.", "The remaining notes are on the crystal's structure and ground state.", "DFT overbinds the Cl₃⁻ ion. In our test of the free ion, Cl⁻ and Cl₂ bind by 1.07 eV in CCSD(T), but by 1.50 in r²SCAN and 1.29 in HSE06. So a crystal that holds it can seem more stable than it is, by about that difference for each ion. In our tests on three salts of Br₃⁻ and I₃⁻, which are measured from the solid halogens, r²SCAN and HSE06 differed by under 0.1 eV, against 0.6 to 0.7 for those of F₃⁻.", "The gap of a halide in r²SCAN+rVV10 is typically 25 to 35% too narrow, by our tests."], "structure": {"cell": {"a": 9.228, "b": 6.572, "c": 7.313, "beta": 125.8}, "sites": [["Cs", "2a", 0, 0, 0], ["Cl", "2c", 0, 0, 0.5], ["Cl", "4i", 0.2833, 0, 0.8272], ["Cl", "4i", 0.4417, 0, 0.5841]], "relaxed_in": "r²SCAN+rVV10", "starting_structure": "a calculated one from the Alexandria database"}, "values": {"mean_charges_e": {"Cs": 0.9, "Cl": -0.18}, "charges_of_unlike_sites_e": {"Cl1": -0.04, "Cl2": -0.36, "Cl3": -0.07}, "mean_basin_volumes_Å3": {"Cs": 38.6, "Cl": 28.3}}, "ground_state": {"method": "r²SCAN+rVV10", "program": "our DFT code", "energy_above_hull_meV_per_atom": 0, "magnetic_order": "none"}, "notes_on_the_results": {"notes": ["The remaining notes are on the crystal's structure and ground state.", "The crystal's relaxation began in space group Cm with 6 atoms in the primitive cell, and ended within 0.03 Å of the higher symmetry of space group C2/m."]}, "run_times": {"this_property": ["Our DFT code, r²SCAN+rVV10 single point with Bader charges (6 atoms, 245 k-points): 22 s on 4 vCPUs (AMD EPYC)."]}}